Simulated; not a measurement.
{"formula": "InGa3Al", "space_group": "C2/m", "property": "Bader charges", "method": {"name": "r²SCAN, with Bader's analysis of the density", "program": "our DFT code", "known_error": "In our tests on over 100 crystals, our DFT code's and VASP's mean charges of an element differed by 0.01 e in the median, and by about 0.3 e at most, in perchlorates, where our DFT code's match a calculation with all the electrons."}, "notes": ["Sites are numbered by element in the order of the structure's list, and are given only where an element's atoms differ by 0.05 e or more.", "A Bader charge is not an oxidation state: in a salt it's usually smaller, and in an alloy it also counts how the atoms share the space.", "Our own script averages the atoms' charges, and gives any maximum of the density on a bond between two like atoms of a non-metal or metalloid to those atoms.", "Electrons between the atoms, as in an electride, count as an atom's unless the density has a maximum there."], "caution": "The crystal's structure or ground state is in some doubt; see the notes after the results.", "values": {"mean_charges_e": {"In": 0.19, "Ga": -0.34, "Al": 0.83}, "charges_of_unlike_sites_e": {"Ga1": -0.44, "Ga2": -0.29}, "mean_basin_volumes_Å3": {"In": 25.2, "Ga": 20.5, "Al": 13.8}}, "structure": {"cell": {"a": 11.336, "b": 5.872, "c": 6.338, "beta": 107.78}, "sites": [["In", "4i", 0.141, 0, 0.0475], ["Ga", "4i", 0.5734, 0, 0.7901], ["Ga", "8j", 0.1235, 0.2195, 0.5068], ["Al", "4i", 0.3293, 0, -0.213]], "relaxed_in": "r²SCAN", "starting_structure": "a calculated one from the Alexandria database"}, "ground_state": {"method": "r²SCAN", "program": "our DFT code", "energy_above_hull_meV_per_atom": 90, "magnetic_order": "none"}, "notes_on_the_results": {"notes": ["The remaining notes are on the crystal's structure and ground state.", "The crystal's relaxation moved far from the starting structure."]}, "run_times": {"this_property": ["Our DFT code, r²SCAN single point with Bader charges (10 atoms, 480 k-points): 23 s on 16 vCPUs (Intel Xeon)."]}}